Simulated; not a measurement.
{"formula": "GaP", "space_group": "F-43m", "property": "a dopant's or impurity's charge states, levels and formation energy", "of": {"defect": "interstitial Li"}, "series": ["Guests between the atoms in GaP (F-43m)", "Li between the atoms in different crystals"], "results": {"r²SCAN": {"method": {"name": "r²SCAN supercell at one k-point, searched from several starting structures in PBEsol, corrected for its size, and set against HSE06's band edges, with the energies of the states that are stable or nearly so from a larger supercell of 128 atoms", "program": "VASP 6.6.1 for the supercells and the alignment of the band edges, and our DFT code for the host's permittivities, gap in HSE06 and competing phases, with our own scripts for the search, the relaxations and the size correction", "known_error": "As it's run here, against 10 measured levels of interstitials (all in Si or Ge), this method was 0.08 eV off on average, or 7% of the gap (18% at worst), where guessing mid-gap is 27% off. Any that it didn't find in the gap (2) count as at its edge. That passed our mark. The tests of the method as it's run here weren't blind: the calculation, and our rules for which values count, were refined after results on those cases had been seen, though nothing was fitted to them. Formation energies were checked only for 8 interstitial 3d metals in Si, and were 0.43 eV (16%) from measured ones on average, and mostly too low.", "formation_energies": "They are VASP's, all shifted by under 0.01 eV, which is our DFT code's difference from it on single points at a charge of +1, each with its own elements. That is because VASP's PAW files here are lighter."}, "values": {"host_band_gap_in_HSE06_eV": 2.26, "stable_charges": [1, 0], "transition_levels": [{"charges": "+1/0", "rests_on": "a hydrogen-like model with r²SCAN's band mass", "above_valence_band_eV": 2.23, "below_conduction_band_eV": 0.03, "kind": "shallow donor"}], "formation_energy_with_fermi_level_at_valence_band_top_eV": {"+1": -0.39, "0": 1.83}, "formation_energy_with_fermi_level_in_mid_gap_eV": 0.74, "growth_for_these_energies": {"favours_the_defect": "most", "chemical_potentials_from_elements_at_0_K_eV": {"Li": -0.82}, "in_equilibrium_with": ["solid Li₂Ga₇ from the Materials Project", "solid Li₃GaP₂ from our own calculations"]}}, "bader_charges": {"method": "Bader's partition of r²SCAN's density in our DFT code, on VASP's structures and spins, in units of e. They are usually much smaller than formal charges.", "by_the_cell's_charge": {"+1": {"guest": 0.86, "nearest_neighbours": [{"element": "Ga", "count": 6, "mean_charge": 0.9, "in_the_perfect_crystal": 0.92}, {"element": "P", "count": 4, "mean_charge": -1.04, "in_the_perfect_crystal": -0.92}]}}}, "second_code": {"method": "Our DFT code repeated the stable states in r²SCAN as single points on VASP's structures and spins, with its own PAW files and its own energies of the elements. It then searched each for a lower electronic state, with the spin free and the atoms held. The structures, the band edges, any change in a larger supercell and any hydrogen-like estimate are taken from the first calculation, so those aren't checked.", "formation_energy_from_the_elements_in_mid_gap": {"VASP_eV": -0.08, "dft_eV": -0.08}, "search_by_charge": {"+1": "It found no state more than 0.05 eV lower."}}}, "HSE06": {"method": {"name": "HSE06 supercell at one k-point, with the atoms relaxed from where r²SCAN left them after a search in PBEsol, and corrected for its size, with r²SCAN's changes of energy in a larger supercell of 128 atoms", "program": "Our DFT code, after the semilocal runs in VASP 6.6.1, with our own scripts for the search, the relaxations and the size correction", "known_error": "As it's run here, against 9 measured levels of interstitials (all in Si or Ge), this method was 0.13 eV off on average, or 12% of the gap (28% at worst), where guessing mid-gap is 26% off. Any that it didn't find in the gap (2) count as at its edge. That missed our pass mark, since it lacked over a fifth of the levels. It gave no value for 1 more. The tests of the method as it's run here weren't blind: the calculation, and our rules for which values count, were refined after results on those cases had been seen, though nothing was fitted to them."}, "values": {"host_band_gap_eV": 2.26, "stable_charges": [1, 0], "transition_levels": [{"charges": "+1/0", "rests_on": "a hydrogen-like model with r²SCAN's band mass", "above_valence_band_eV": 2.23, "below_conduction_band_eV": 0.03, "kind": "shallow donor"}]}}, "DD-RSH-CAM": {"method": {"name": "DD-RSH-CAM supercell at one k-point, with the atoms relaxed from where r²SCAN left them after a search in PBEsol, and corrected for its size, with r²SCAN's changes of energy in a larger supercell of 128 atoms", "program": "Our DFT code, after the semilocal runs in VASP 6.6.1, with our own scripts for the search, the relaxations and the size correction", "known_error": "As it's run here, against 9 measured levels of interstitials (all in Si or Ge), this method was 0.23 eV off on average, or 20% of the gap (54% at worst), and mostly too high, where guessing mid-gap is 26% off. Any that it didn't find in the gap (2) count as at its edge. That missed our pass mark, since it lacked over a fifth of the levels. It gave no value for 1 more. The tests of the method as it's run here weren't blind: the calculation, and our rules for which values count, were refined after results on those cases had been seen, though nothing was fitted to them."}, "values": {"host_band_gap_eV": 2.31, "stable_charges": [1, 0], "transition_levels": [{"charges": "+1/0", "rests_on": "a hydrogen-like model with r²SCAN's band mass", "above_valence_band_eV": 2.28, "below_conduction_band_eV": 0.03, "kind": "shallow donor"}]}}}, "agreement": "The functionals r²SCAN, HSE06 and DD-RSH-CAM agree that this defect can turn positive (a donor level), and that it is stable at a charge of +1 and 0. A level counts here however deep it is, and needn't dope the crystal. The one level that can be compared is (+1/0): r²SCAN, HSE06 and DD-RSH-CAM make it shallow by the same hydrogen-like model, and differ by under 1% of the gap. These results aren't independent: the hybrids start from r²SCAN's structures and spins, or from each other's, and try no other charge, and r²SCAN takes HSE06's band edges.", "formation_energy_from_the_elements_in_mid_gap": {"about": "The guest comes from its element at 0 K, and any atom that it replaces returns to its own, so no compound limits their chemical potentials. The Fermi level is in the middle of HSE06's gap, and each method has its own lowest charge there. The elements have r²SCAN's structures and magnetic orders in each method, but for weak moments and moves worth under 0.05 eV, and any change that r²SCAN found in a larger supercell is added in each. Unless it's noted otherwise, the r²SCAN and rev-vdW-DF2 values are VASP's, shifted by our DFT code's difference from it on single points in r²SCAN. The HSE06 value comes from the same code and supercells as its levels, with no dispersion forces. The rev-vdW-DF2 value comes from single points in VASP on r²SCAN's structures and spins, at each charge within 0.5 eV of the lowest in r²SCAN. HSE06's and rev-vdW-DF2's formation energies haven't been checked against measurements.", "r²SCAN": {"program": "VASP, shifted towards our DFT code", "charge": 1, "energy_eV": -0.08}, "HSE06": {"program": "our DFT code", "charge": 1, "energy_eV": -0.07, "by_charge_with_fermi_level_at_valence_band_top_eV": {"+1": -1.2}}, "rev-vdW-DF2": {"program": "VASP, shifted towards our DFT code", "charge": 1, "energy_eV": 0.0}, "agreement": {"on_the_sign": "too near zero to tell", "spread_eV": 0.08}}, "explaining_quantities": {"about": "These are for the first supercell, and the charges that came out stable, except those whose energy is only an estimate. Each functional relaxes from the last one's structure, and stops once it's predicted to gain under 8 meV more (16 in r²SCAN, after its first step), so distances may be a few hundredths of an Å off its own minimum, or still the last one's. One k-point can split bonds that should be equal, by as much as 6% for a soft centre in a narrow gap, and so a splitting of that size doesn't show a real distortion. A guest's move off its site may be false too. Orbitals are Kohn–Sham ones at the supercell's one k-point, which misses the band edges, and count from that functional's own valence-band top with no correction for the cell's charge, so they aren't transition levels. The nearest atoms needn't all be bonded.", "host_band_edges_on_r²SCAN's_structure_with_the_mean_potentials_aligned": {"r²SCAN": {"valence_band_top_eV": 0.0, "conduction_band_bottom_eV": 1.85}, "HSE06": {"valence_band_top_eV": -0.25, "conduction_band_bottom_eV": 2.01}}, "host_static_permittivity_in_r²SCAN_principal_values": [11.4, 11.4, 11.4], "r²SCAN": {"moments_and_shares": "within VASP's atomic spheres", "by_charge": {"+1": {"no_atom_moved_in_this_functional": true, "nearest_atoms_Å": {"P": [2.36, 2.37, 2.42, 2.43], "Ga": [2.75, 2.78, 2.78, 2.78, 2.79, 2.82]}, "largest_move_of_a_host_atom_Å": 0.07, "the_cell's_moment_μB": 0, "highest_filled_orbital": {"eV": -0.16, "percent_on_the_guest": 0}, "lowest_empty_orbital": {"eV": 2.19, "percent_on_the_guest": 2}}}}, "HSE06": {"moments_and_shares": "Hirshfeld's and Voronoi's, in our DFT code", "by_charge": {"+1": {"no_atom_moved_in_this_functional": true, "nearest_atoms_Å": {"P": [2.36, 2.37, 2.42, 2.43], "Ga": [2.75, 2.78, 2.78, 2.78, 2.79, 2.82]}, "largest_move_of_a_host_atom_Å": 0.07, "the_cell's_moment_μB": 0, "highest_filled_orbital": {"eV": -0.22, "percent_on_the_guest": 0}, "lowest_empty_orbital": {"eV": 2.62, "percent_on_the_guest": 2}}}}, "DD-RSH-CAM": {"moments_and_shares": "Hirshfeld's and Voronoi's, in our DFT code", "by_charge": {"+1": {"no_atom_moved_in_this_functional": true, "nearest_atoms_Å": {"P": [2.36, 2.37, 2.42, 2.43], "Ga": [2.75, 2.78, 2.78, 2.78, 2.79, 2.82]}, "largest_move_of_a_host_atom_Å": 0.07, "the_cell's_moment_μB": 0, "highest_filled_orbital": {"eV": -0.21, "percent_on_the_guest": 0}, "lowest_empty_orbital": {"eV": 2.68, "percent_on_the_guest": 2}}}}}, "structure": {"host": {"relaxed_in": "r²SCAN", "relaxed_by": "our DFT code", "cell": {"a": 5.452}, "sites": [["Ga", "4a", 0, 0, 0], ["P", "4c", 0.25, 0.25, 0.25]], "starting_structure": "a measured one from the Crystallography Open Database"}, "defect_in_r²SCAN": {"supercell_vectors_Å": [[-8.178, 0.0, 8.178], [0.0, 8.178, 8.178], [-8.178, 8.178, 0.0]], "the_16_nearest_atoms_from_the_guest_by_charge_Å": {"+1": [["P", 1.38, 1.33, -1.37], ["P", -1.38, 1.33, 1.39], ["P", -1.38, -1.43, -1.37], ["P", 1.39, -1.43, 1.39], ["Ga", 0.0, 2.75, 0.01], ["Ga", 0.0, -0.04, -2.78], ["Ga", -2.78, -0.04, 0.0], ["Ga", 2.78, -0.04, 0.01], ["Ga", 0.0, -0.04, 2.79], ["Ga", 0.0, -2.82, 0.01], ["P", -1.37, 4.05, -1.37], ["P", 1.38, 4.05, 1.38], ["P", -1.37, 1.33, -4.09], ["P", -4.1, 1.33, -1.37], ["P", 4.1, 1.33, 1.38], ["P", 1.38, 1.33, 4.11]]}}}, "notes": {"on all the methods": ["Charges from +1 to −1 were calculated, in a supercell of 54 atoms whose images lie 11.6 Å apart. There, at one mean-value k-point, away from Γ, VASP relaxed 33 defect structures with PBEsol, and then, with r²SCAN, the best at each charge that the defect held. A relaxation stops, often at its first step in the second functional, once it is predicted to gain under 4 meV more in the first or 8 meV in the second (16 after its first step), and that gain is counted. One that runs out of steps may have up to 50 meV left. The size correction (after Kumagai and Oba) uses a static permittivity of 11.4. Of the structures in PBEsol, 24 began from random places, at a charge of +1. An earlier best structure at each such charge was also relaxed further in PBEsol, towards a tolerance of 0.2 meV. Where PBEsol left other forms near the best there, the lowest few were relaxed in r²SCAN too. That stage found no clearly lower state that is counted.", "At a charge of +1, it has 4 P at 2.36 to 2.43 Å and 6 Ga at 2.75 to 2.82 Å.", "Only its likeliest places and some random ones were calculated, so a lower one may have been missed.", "A guest that takes a host atom's site, and leaves that atom between the others, can count as this defect too, but the search often misses such forms. The values aren't compared with those of the two as separate defects, which may cost less.", "Only the nearest neighbours are listed, so longer bonds may be left out.", "Every value leaves out spin–orbit coupling, which in r²SCAN narrows the host's gap by 0.03 eV (1%).", "The host was relaxed with its symmetry kept. On a coarser k-mesh that both codes took, VASP's gap with the supercell's PAW files differs from our DFT code's in HSE06 by +0.000 eV (+0.0%), and in DD-RSH-CAM by +0.011 eV (+0.5%).", "DD-RSH-CAM's share of exact exchange comes from the electronic permittivity in r²SCAN, and wasn't made self-consistent. Fitted to the screening in the random-phase approximation on r²SCAN's bands, its inverse range is 1.25 Å⁻¹.", "The search can still miss a lower structure. In 91 settled defects of a random sample, twelve further random starting structures at each charge that they held lowered the least energy at some Fermi level by over 0.1 eV in 11, in r²SCAN's first supercell. The median of those falls was 0.4 eV (17% of the gap), and the largest 1.9 eV. Counting unstable charges too, 27 of 424 states fell by over 0.1 eV. This record's search had one more round than was tested there, and how often that still misses a structure wasn't measured.", "To scale any error here, 0.1 eV is 4.4% of this crystal's gap in HSE06. The tests and other runs of ours that the methods' notes cite mostly used earlier builds of the programs."], "on r²SCAN": ["Aligned by the mean electrostatic potential, HSE06's valence-band top lies 0.25 eV below r²SCAN's, and its conduction-band bottom 0.16 eV above r²SCAN's, whose gap is 1.85 eV with the supercell's settings. Unless it is said below, a deep level stays put while those edges move, so its depth changes by that edge's shift.", "With r²SCAN, VASP also relaxed the states that are stable or nearly so in a larger supercell, of 128 atoms whose images lie 15.4 Å apart, and corrected them likewise. That changed their energies by −0.01 eV at +1. The results include those changes, while the structures are the first cell's. Any other charge takes the change of the nearest one that was repeated. Counting from the valence-band top, the first cell alone gave (+1/0) shallow, about 0.034 eV from the conduction-band bottom by a hydrogen-like model.", "The level (+1/0) is shallow: no deeper state of its electron was found by a search that began in PBEsol, and a hydrogen-like model with a calculated band mass of 0.32 free-electron masses binds it by roughly 0.034 eV.", "From its element at 0 K, whatever else that would form, it costs 0.82 eV less.", "With the Fermi level less than 0.39 eV above the valence-band top its energy is below zero, so it would form until it had pushed the Fermi level back.", "The chemical potentials rest on energies at 0 K in r²SCAN, by our DFT code, of the elements, the host and any competing phases, each relaxed within its symmetry and searched for lower magnetic states in small cells. Those phases were picked from lists of known and predicted crystals by earlier calculations and learned potentials' estimates, so one may have been missed. Unmeasured cells that seem to be only the host with a little of the guest weren't counted.", "The potentials depend on a compound of which our lists have no measured structure. If it isn't really so stable, the defect would usually cost less."], "on HSE06": ["Our DFT code then relaxed the perfect cell and two of the defect's structures in HSE06, on the same lattice. The perfect cell's atoms hardly moved. The valence-band top is the perfect cell's highest level, moved by HSE06's step from its k-point to the true top, and the gap of 2.3 eV is HSE06's by our DFT code.", "At each structure's end our DFT code searched for a lower electronic state, with the net spin free. The atoms were held in that search, so it can miss a state that is lower only once they have moved. For the states that count it found none more than 0.03 eV lower.", "With r²SCAN, VASP also relaxed the states that are stable or nearly so in a larger supercell, of 128 atoms whose images lie 15.4 Å apart, and corrected them likewise. That changed their energies by −0.01 eV at +1. HSE06 wasn't run in that cell, and its energies at those charges are given the same changes. Any other charge takes the change of the nearest one that was repeated.", "As the Fermi level rises through the gap, the defect's charge goes from +1 to 0. (+1/0) is shallow: no deeper state of its electron was found, and a hydrogen-like model with a calculated band mass of 0.32 free-electron masses binds it by roughly 0.034 eV. No negative state was found to be stable in the gap.", "Counting from the valence-band top, the study from r²SCAN's energies, in the same gap, has (+1/0) shallow, about 0.034 eV from the conduction-band bottom by a hydrogen-like model.", "In HSE06 some of the charge is in a band at a charge of 0, so that state is left out.", "The defect's own relaxation in HSE06 gained 0.00 eV at +1.", "These further numbers aren't settled. A state at a charge of 0 isn't counted, since some of the charge is in a band. If it is counted, then by HSE06's own states, at +1 and 0, (+1/0) lies 0.09 eV inside the conduction band. The energy of so spread an electron depends on the cell. At its one k-point, the perfect crystal's lowest empty level lies 0.43 eV above the conduction-band bottom, and the electron gains up to 0.12 eV by exchange with itself.", "A shallow level's depth isn't the hybrid's own, since the model takes the mass and permittivity that the study in r²SCAN used."], "on DD-RSH-CAM": ["Our DFT code then relaxed the perfect cell and two of the defect's structures in DD-RSH-CAM, on the same lattice. The perfect cell's atoms hardly moved. The valence-band top is the perfect cell's highest level, moved by DD-RSH-CAM's step from its k-point to the true top, and the gap of 2.3 eV is DD-RSH-CAM's by our DFT code. DD-RSH-CAM's share of exact exchange falls from 100% at short range to 11% at long range, which is the inverse of the crystal's electronic permittivity, and is half way between at 0.4 Å.", "At each structure's end our DFT code searched for a lower electronic state, with the net spin free. The atoms were held in that search, so it can miss a state that is lower only once they have moved. For the states that count it found none more than 0.03 eV lower.", "With r²SCAN, VASP also relaxed the states that are stable or nearly so in a larger supercell, of 128 atoms whose images lie 15.4 Å apart, and corrected them likewise. That changed their energies by −0.01 eV at +1. DD-RSH-CAM wasn't run in that cell, and its energies at those charges are given the same changes. Any other charge takes the change of the nearest one that was repeated.", "As the Fermi level rises through the gap, the defect's charge goes from +1 to 0. (+1/0) is shallow: no deeper state of its electron was found, and a hydrogen-like model with a calculated band mass of 0.32 free-electron masses binds it by roughly 0.034 eV. No negative state was found to be stable in the gap.", "Counting from the valence-band top, the study from r²SCAN's energies, in HSE06's gap of 2.3 eV, has (+1/0) shallow, about 0.034 eV from the conduction-band bottom by a hydrogen-like model.", "In DD-RSH-CAM some of the charge is in a band at a charge of 0, so that state is left out.", "The defect's own relaxation in DD-RSH-CAM gained 0.00 eV at +1.", "These further numbers aren't settled. A state at a charge of 0 isn't counted, since some of the charge is in a band. If it is counted, then by DD-RSH-CAM's own states, at +1 and 0, (+1/0) lies 0.01 eV inside the conduction band. The energy of so spread an electron depends on the cell. At its one k-point, the perfect crystal's lowest empty level lies 0.43 eV above the conduction-band bottom, and the electron gains up to 0.19 eV by exchange with itself.", "A shallow level's depth isn't the hybrid's own, since the model takes the mass and permittivity that the study in r²SCAN used."]}, "run_times": ["HSE06 single point, with a search for lower states, in our DFT code (54 atoms): 87 s on 8 vCPUs (AMD EPYC).", "HSE06 relaxation, with a search for lower states, in our DFT code, 3 runs (54 to 55 atoms): 44 to 537 s each on 8 vCPUs (AMD EPYC, Intel Xeon).", "HSE06 band edges of the host in our DFT code (2 atoms): 6 s on 16 vCPUs (AMD EPYC).", "DD-RSH-CAM single point, with a search for lower states, in our DFT code (54 atoms): 125 s on 8 vCPUs (AMD EPYC).", "DD-RSH-CAM relaxation, with a search for lower states, in our DFT code, 3 runs (54 to 55 atoms): 57 to 463 s each on 8 vCPUs (AMD EPYC, Intel Xeon).", "DD-RSH-CAM band edges of the host in our DFT code (2 atoms): 6 s on 16 vCPUs (AMD EPYC).", "HSE06 single point of a reference in our DFT code (1 atoms): 7 s on 8 vCPUs (AMD EPYC).", "r²SCAN single point, with a search for lower states, in our DFT code, 2 runs (54 to 55 atoms): 28 to 63 s each on 8 vCPUs (AMD EPYC, Intel Xeon).", "r²SCAN single point of a reference in our DFT code (1 atoms): 4 s on 8 vCPUs (AMD EPYC)."]}